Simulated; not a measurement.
{"formula": "HfTi2Ni2", "space_group": "P4/mbm", "property": "optical response and colour of a metal", "method": {"name": "r²SCAN", "program": "dft", "known_error": "In our tests on 21 metals, its reflectance near 633 nm missed the measured one by 4 percentage points in the median, but by 19 to 28 in copper, TiN and AuAl₂, and in an earlier test by 38 in VN."}, "notes": ["The spectrum is that of independent particles, without local fields or spin–orbit coupling. The free electrons' damping isn't calculated, but taken as 0.1 eV. The transitions between bands are smeared by 0.1 eV, and their lifetimes, which would smooth peaks and dips, are left out.", "A reflectance is a flat surface's at normal incidence, and the colour is that of its mirror reflection in daylight. They and ε are means over polarisations. The film is free-standing and has that mean ε, and the sunlight is AM1.5G. The sphere is far smaller than the wavelength, and a value for a range is a mean over photon energy. The dip is the lowest clear local minimum from 390 to 750 nm, and its place is only rough.", "The lowest plasmon is taken as the first energy at which ε₁ rises through zero with an ε₂ under 2, or under 5 if that zero is sharp. The strongest peak of energy loss can lie far higher. Over 8 eV ε₁ often grazes zero, so the plasmon can be many eV wide, and another zero could have counted. Its energy hasn't been tested against measurement."], "values": {"unscreened_plasma_energy_of_free_electrons_eV": 2.62, "least_unscreened_plasma_energy_over_polarisations_eV": 2.22, "polarisation_of_plasmon_and_onset": "along c", "lowest_plasmon_eV": 15.38, "interband_onset_eV": null, "reflectance_percent": {"450 nm": 50, "550 nm": 53, "633 nm": 59, "650 nm": 60}, "permittivity_at_633_nm": {"ε1": -3.4, "ε2": 20}, "dip_in_reflectance": {"wavelength_nm": 440, "reflectance_percent": 50}, "interband_ε2": {"0.5 eV": 83, "0.75 eV": 72, "1 eV": 58, "1.25 eV": 45, "1.5 eV": 31, "2 eV": 20, "3 eV": 19, "5 eV": 8.3}, "plasmonic_quality_−ε1/ε2_at_633_nm": 0.17, "colour_CIELAB": {"L*": 79, "a*": 2, "b*": 3, "C*": 3}, "sunlight_absorbed_by_an_opaque_piece_percent": 38, "daylight_through_a_10_nm_film_percent": 23, "width_of_hyperbolic_range_eV": 0.0, "absorption_of_a_small_sphere_in_water_um2_per_um3": {"400 to 700 nm": 14, "700 to 1350 nm": 3.9}, "mean_interband_ε2_from_800_to_2500_nm": 56}, "structure": {"cell": {"a": 7.059, "c": 3.04}, "sites": [["Hf", "2a", 0, 0, 0], ["Ti", "4h", 0.1637, 0.6637, 0.5], ["Ni", "4g", 0.374, 0.874, 0]], "relaxed_in": "r²SCAN", "starting_structure": "a calculated one from the Alexandria database"}, "ground_state": {"method": "r²SCAN", "program": "dft", "energy_above_hull_meV_per_atom": 88, "magnetic_order": "none"}, "notes_on_the_results": {"notes": ["The free electrons' plasma energy is 2.62 eV (2.2 across c and 3.3 along c). The plasmon is given for light polarised along c, where the crystal conducts best. That polarisation's ε₁ first rises through zero at 2.69 eV, but with an ε₂ of 16 that is too damped to count as a plasmon. The lowest zero that is sharp, or has little loss, is the plasmon at 15.38 eV.", "For light polarised along c, the ε₂ of the transitions between bands is already over 1 at 0.3 eV, the lowest energy that is looked at, so no onset is given. A clear window, in which it stays under 1 just above the plasmon, is looked for only where the plasmon lies under 5 eV.", "At 633 nm, by axis, ε is 0.99 + 22i across c and −12 + 17i along c. Depending on the polarisation, it reflects 55% across c and 68% along c, a contrast of 13 points.", "The absorption of a small sphere of it in water has no strong, clear peak between 0.5 and 5 eV, but rises to 63 μm² per μm³ by 5 eV. The sphere's plasmon needs ε₁ near −3.5 and a small ε₂.", "From 0.3 eV, the lowest energy that is looked at, to 1.12 eV, ε₁ is negative for one polarisation and positive for another, and that is the widest of several such stretches. But to count as hyperbolic it has to be larger in size than ε₂ in both, and no such range is 0.05 eV wide. Within that stretch it comes nearest at 0.80 eV, where ε is 17 + 61i across c and −24 + 87i along c."]}, "run_times": {"this_property": ["r²SCAN single point with independent-particle optics (10 atoms, 400 k-points, 200-point k-mesh for the optics, 185 bands, k·p interpolation between the k-points): 2.1 min on 4 vCPUs (Intel Xeon)."]}}